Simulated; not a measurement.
{"formula": "LuIn3", "space_group": "Pm-3m", "property": "electric field gradients and quadrupole couplings", "method": {"name": "r²SCAN", "program": "dft", "known_error": "In our tests on 74 crystals, 83 quadrupole couplings of various elements lay typically 10% from the measured ones, and within 25% four times in five, though small ones can be far off."}, "notes": ["The gradients are for atoms at rest. Vzz is the tensor's principal value of largest size. A coupling is the size of eQVzz/h, for the isotope's tabulated quadrupole moment Q (Stone, IAEA, INDC(NDS)-0833, 2021).", "Spin–orbit coupling is left out, which can move the gradients at and beside Lu and In. In our tests it moved some heavy elements' by next to nothing, and Bi's in Bi₂Se₃ by over half."], "structure": {"cell": {"a": 4.56}, "sites": [["Lu", "1a", 0, 0, 0], ["In", "3c", 0, 0.5, 0.5]], "relaxed_in": "r²SCAN", "starting_structure": "a measured one from the Crystallography Open Database"}, "values": {"sites": {"Lu": {"Vzz_1e21_V_per_m2": 0.0}, "In": {"Vzz_1e21_V_per_m2": 11.8, "asymmetry": 0.0, "Vzz_axis": "along ⟨100⟩", "isotope": "115In", "quadrupole_coupling_size_MHz": 220, "highest_NQR_line_MHz": 36.6}}}, "ground_state": {"method": "r²SCAN", "program": "dft", "energy_above_hull_meV_per_atom": 0, "magnetic_order": "none"}, "notes_on_the_results": {"notes": ["Among the atoms of In, Vzz lies along 3 different directions.", "By Löwdin's projections, In's p orbital along the axis of Vzz holds 0.55 electrons, and the two across it 0.73 each on average. These counts move charge from anions to cations, so they compare only between sites with like neighbours, and to about 0.03 electron. In our tests an imbalance of under 0.2 electron followed the gradient poorly."]}, "run_times": {"this_property": ["r²SCAN single point with electric field gradients, 2 runs (4 atoms): 17 s (4,394 k-points) and 28 s (10,976 k-points) on 4 vCPUs (AMD EPYC).", "r²SCAN single point (4 atoms, 2,916 k-points): 13 s on 4 vCPUs (AMD EPYC).", "Together these used 3.9 vCPU-minutes."]}}